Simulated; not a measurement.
{"formula": "Mg2TaVO6", "space_group": "P2_1/m", "property": "orbital make-up of the electronic states", "method": {"name": "r²SCAN+U (U = 1 eV on V), with Löwdin's projections of the states", "program": "our DFT code", "known_error": "In our tests on eleven compounds of Cr to Ni, VASP's U, which acts on other orbitals than our DFT code's, gave the d states 1 to 9 points more of the valence edge, in one made the lowest empty state another band's, and moved the d states' centre up by up to 0.4 eV and the anion's p down by up to 0.6 in the five where those were compared, while another choice of orbitals often changes a share by 10 to 60% of itself."}, "notes": ["Our DFT code projects the states on free atoms' orbitals, made orthogonal by Löwdin's method, and our own script averages over energy, so counts and shares are approximate.", "A shell's centre is the mean energy of the middle 80% of its filled states, over all its element's atoms, and its marks are the means around their 10% and 90% points. Its count includes its share of the bonds, so a formally empty shell has one too.", "What a shell has below the lowest energy that is counted, as in the 2s bands of N, O and F, is left out, so its count can be short.", "Energies are from the valence-band top, and states are counted down to −12 eV. A shell may have gaps between its marks, so its centre is a mean and needn't be a level. Weight in a distant band can pull a mark far out, and the centre too.", "The U lowers the filled states of the shell that it acts on and raises the empty ones, so these figures depend on its size.", "The shares of the highest filled and the lowest empty state are means over any states that are degenerate with them. Those within 0.3 eV can differ, since a flatter band nearby can outweigh that state.", "The rest of the states lies in shells that aren't named, such as most elements' outer s, or in no orbital, as between the atoms. Most metals' empty p shells aren't projected on, so their neighbours' counts and shares take in part of that weight.", "These states are calculated without spin–orbit coupling, which would split Ta 5d.", "The remaining notes are on the crystal's structure and ground state.", "In our tests on oxides, the gap in r²SCAN with a U missed measured ones by 0.5 eV on average, and was about as often too wide as too narrow.", "r²SCAN+U can choose the wrong magnetic order, or give one to a crystal that really has none."], "caution": "The crystal's structure or ground state is in some doubt; see the notes after the results.", "structure": {"cell": {"a": 5.15, "b": 7.513, "c": 5.347, "beta": 90.84}, "sites": [["Mg", "2e", 0.005, 0.25, 0.5387], ["Mg", "2e", 0.5188, 0.25, 0.0694], ["Ta", "2a", 0, 0, 0], ["V", "2d", 0.5, 0, 0.5], ["O", "2e", 0.1345, 0.25, 0.9386], ["O", "2e", 0.3779, 0.25, 0.4333], ["O", "4f", 0.1696, 0.5688, 0.6908], ["O", "4f", 0.319, 0.5683, 0.1813]], "relaxed_in": "r²SCAN+U (U = 1 eV on V)", "starting_structure": "a calculated one from the Alexandria database"}, "values": {"filled_shells": {"Ta 5d": {"electrons_per_atom": 2.4, "centre_eV": -5.92, "lower_mark_eV": -7.1, "upper_mark_eV": -3.4}, "V 3d": {"electrons_per_atom": 3.1, "centre_eV": -2.23, "lower_mark_eV": -5.9, "upper_mark_eV": -0.1}, "O 2p": {"electrons_per_atom": 5.1, "centre_eV": -4.25, "lower_mark_eV": -6.5, "upper_mark_eV": -2.6}}, "shares_within_0.3_eV_of_the_valence_band_top_percent": {"V 3d": 75, "O 2p": 20, "Ta 5d": 3, "the rest": 2}, "shares_within_0.3_eV_of_the_conduction_band_bottom_percent": {"V 3d": 82, "O 2p": 10, "Ta 5d": 7, "the rest": 2}, "shares_of_the_highest_filled_state_percent": {"V 3d": 71, "O 2p": 25, "Ta 5d": 2, "the rest": 2}, "shares_of_the_lowest_empty_state_percent": {"V 3d": 79, "Ta 5d": 16, "O 2p": 5, "the rest": 1}}, "ground_state": {"method": "r²SCAN+U", "program": "our DFT code", "energy_above_hull_meV_per_atom": 91, "magnetic_order": "antiferromagnetic"}, "notes_on_the_results": {"notes": ["The remaining notes are on the crystal's structure and ground state.", "The electrons with a U may settle in several states, and this is the lowest that a search found in this cell."]}, "run_times": {"this_property": ["Our DFT code, r²SCAN+U single point with density of states (40 atoms, 60 k-points, 528-point k-mesh for the density of states, spin-polarised): 1.8 min on 16 vCPUs (AMD EPYC)."]}}